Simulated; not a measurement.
{"molecule": "SeBr", "what": "The cross section and rate for the ionisation of selenium monobromide by electrons, with its polarisability, in the gas", "formula": "BrSe", "about": "Each species is calculated as one molecule in vacuum, in its lowest form found. Molecules are chosen to fill series, and some have never been made.", "series": ["The ions of MBr, in the gas", "The ions of SeX, in the gas", "The ions of SeOₙBr, in the gas", "The ions of SeBrₙ, in the gas"], "method": {"structure": "The lowest form found of the neutral, a doublet, from starts that the learned potential OrbMol-v2 proposed. It was relaxed in ωB97X-D3(BJ), in PySCF.", "cross_section": "The binary-encounter-Bethe (BEB) model of Kim and Rudd (Phys. Rev. A 50, 3954), a formula with no fitted constant, on the binding and kinetic energies of Hartree–Fock orbitals from PySCF 2.15.1. Those are in def2-TZVP. The level with the largest share (94%) of the orbital that ωB97X-D3(BJ)'s ion lacks is moved to ωB97M-V's vertical ionisation energy, as is any that lies above that, and the others keep Hartree–Fock's energies, which are often too deep. The rates depend strongly on those levels, so they're rougher than the peak. It's the total over all the ions that a collision gives, but leaves out excitation followed by autoionisation. Orbitals of like energies are listed together. Atoms beyond Ne have that basis uncontracted, and SBKJC core potentials, after Huo and Kim (Chem. Phys. Lett. 319, 576). Ionisation from those cores is left out.", "on_G₀W₀'s_levels": "The same sum, on ωB97X-D3(BJ)'s orbitals in that basis, with their binding energies from PySCF's G₀W₀ (density-fitted, by analytic continuation), and with no level moved. Each estimates a band of the photoelectron spectrum, without spin–orbit coupling, though beyond about 20 eV a real band often breaks up into satellites. Levels that DFT puts deeper than 40 eV only keep DFT's energies, and are marked so. A level's make-up is Löwdin's, in the free atoms' orbitals. Each spin has levels of its own, which only roughly stand for the ion's multiplets.", "dipole_and_polarisability": "ωB97M-V without its VV10 term, in PySCF, with all electrons in x2c-TZVPPall and diffuse functions. The polarisability is the electronic part alone, from the dipole in small static fields."}, "checks_against_measurements": ["On 13 measured peak cross sections of main-group molecules (etchants, CO2 and halides of Si, Ga, Ge and Sn), BEB on Hartree–Fock's levels is off by a mean of 1.54 Å² (20.6%), and it misses the limits that were set beforehand (20% in values, 50% in their differences, and 85% of those with the right sign). Its mean signed error is -9.8%, and its largest is 3.71 Å². Its differences between related molecules are 38% off, and 10 of the 11 that are clearly not zero have the right sign. On those 13, BEB on G₀W₀'s levels is off by 22.7%, and misses the limits too. On 7 more (alcohols, oxides of nitrogen and C2H2), which are too few to judge, the two are off by 12.5% and 20.6%, or 16.1% and 19.5% with a rough value for SiMe4.", "The rates, and the cross sections away from the peak, aren't checked.", "On 240 measured photoelectron bands up to 20 eV, of 50 small closed-shell molecules with no metal (matched in order), G₀W₀ is off by a mean of 0.24 eV (1.6%) and at most 1.0 eV, which passes the limit of 3% that was set beforehand. On 58 measured first bands of closed shells, many with heavy atoms, G₀W₀ is off by a mean of 0.15 eV (1.3%) and at most 0.5 eV, which passes the limit of 3% that was set beforehand. Radicals' aren't checked.", "On 16 measured polarisabilities (of hydrides, halides, three metallocenes and OsO4), ωB97M-V is off by a mean of 0.31 Å³ (3.6%), which passes the limit of 6% that was set beforehand, as do its trends. It had no case like this one, so this counts as unchecked."], "vertical_ionisation_energy_eV": {"ωB97M-V": 9.21, "PBE0-D3(BJ)": 9.13, "r²SCAN-D4": 9.07, "B2GP-PLYP-D3(BJ)": 9.1, "CCSD(T)": 9.15}, "Hartree–Fock_orbitals_[binding_eV,kinetic_eV,electrons]": [[9.3, 17.6, 1, "moved to the ionisation energy"], [9.7, 18.0, 1], [10.8, 19.1, 1], [12.0, 16.9, 1], [12.9, 16.1, 2], [13.4, 17.8, 1], [13.7, 15.6, 1], [13.7, 17.8, 1], [22.4, 13.5, 1], [24.6, 14.0, 1], [29.4, 11.9, 2]], "BEB_cross_section_Å²": {"10 eV": 0.119, "12 eV": 0.628, "15 eV": 1.95, "20 eV": 4.08, "30 eV": 6.46, "50 eV": 8.0, "70 eV": 8.01, "100 eV": 7.41, "200 eV": 5.47, "500 eV": 3.03, "1000 eV": 1.79}, "its_peak": {"eV": 59, "Å²": 8.09}, "BEB_rate_coefficient_for_Maxwellian_electrons_m³_per_s": {"kT = 2 eV": {"value": 3.4e-16, "with_the_methods'_highest_and_lowest_ionisation_energies": [3.4e-16, 3.5e-16]}, "kT = 3 eV": {"value": 2.5e-15, "with_the_methods'_highest_and_lowest_ionisation_energies": [2.5e-15, 2.6e-15]}, "kT = 5 eV": {"value": 1.5e-14, "with_the_methods'_highest_and_lowest_ionisation_energies": [1.5e-14, 1.5e-14]}, "kT = 10 eV": {"value": 6.8e-14, "with_the_methods'_highest_and_lowest_ionisation_energies": [6.8e-14, 6.8e-14]}}, "on_G₀W₀'s_levels": {"G₀W₀_levels_[binding_eV,kinetic_eV,electrons,make-up]": [[9.0, 17.7, 1, "75% Se 4p, 25% Br 4p"], [9.4, 18.1, 1, "72% Se 4p, 28% Br 4p"], [10.2, 18.9, 1, "60% Se 4p, 40% Br 4p"], [11.7, 16.7, 1, "86% Br 4p"], [12.2, 16.3, 2, "74% Br 4p, 26% Se 4p"], [12.7, 16.0, 1, "60% Br 4p, 39% Se 4p"], [13.2, 18.0, 1, "52% Br 4p, 36% Se 4p"], [13.5, 18.1, 1, "52% Br 4p, 37% Se 4p"], [20.6, 13.9, 1, "72% Se 4s"], [21.6, 14.2, 1, "69% Se 4s, 22% Br 4s"], [25.6, 12.1, 2, "72% Br 4s"]], "BEB_cross_section_Å²": {"10 eV": 0.178, "12 eV": 0.799, "15 eV": 2.36, "20 eV": 4.6, "30 eV": 7.19, "50 eV": 8.74, "70 eV": 8.69, "100 eV": 8.0, "200 eV": 5.85, "500 eV": 3.22, "1000 eV": 1.9}, "its_peak": {"eV": 58, "Å²": 8.8}, "BEB_rate_coefficient_for_Maxwellian_electrons_m³_per_s": {"kT = 2 eV": 4.2e-16, "kT = 3 eV": 3e-15, "kT = 5 eV": 1.7e-14, "kT = 10 eV": 7.6e-14}, "agreement": "Its first level, at 9.03 eV, is 1% below ωB97M-V's vertical ionisation energy without its spin–orbit shift. Its peak is 9% above that on Hartree–Fock's levels, and its rate at kT = 3 eV is 20% above theirs."}, "in_ωB97M-V": {"dipole_moment_D": 0.38, "mean_polarisability_Å³": 7.44}, "atoms_in_ωB97X-D3(BJ)_Å": "Se 0.000 0.000 0.000; Br -0.060 -2.095 0.836", "run_times": ["ωB97X-D3(BJ) relaxations of a neutral species, with its vibrations, and its single points in four functionals and with spin–orbit coupling, and its ions at that structure, its Hartree–Fock orbitals and its dipole in small fields, in PySCF (2 atoms): 164 s on 4 vCPUs (AMD EPYC).", "ωB97X-D3(BJ) single points of a neutral and its cation, with the neutral's Hartree–Fock orbitals and G0W0 levels, in PySCF (2 atoms): 35 s on 4 vCPUs (Intel Xeon)."]}